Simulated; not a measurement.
{"formula": "ZnO", "space_group": "P6_3mc", "property": "relaxed structure and ground state", "method": {"name": "revPBE", "program": "dft", "in_general": "The crystal is relaxed with density functional theory in a plane-wave PAW code, using revPBE, a GGA functional, with spin. DFT starts from a learned potential's guess (PET-MAD or PET-OMat) where that lies near the starting structure, and from the starting structure too where the guess goes far. A few collinear magnetic orders are tried wherever a moment survives, and the relaxation keeps the starting symmetry unless such an order lowers it. All this is at 0 K, for perfectly ordered crystals, without zero-point energy, spin–orbit coupling, a Hubbard U or long-range dispersion forces."}, "structure": {"cell": {"a": 3.307, "c": 5.336}, "sites": [["Zn", "2b", "1/3", "2/3", 0], ["O", "2b", "1/3", "2/3", 0.3793]], "relaxed_in": "revPBE", "starting_structure": "a measured one from the Crystallography Open Database", "before_relaxation": {"space_group": "P6_3mc", "cell": {"a": 3.249, "c": 5.206}, "sites": [["Zn", "2b", "1/3", "2/3", 0], ["O", "2b", "1/3", "2/3", 0.379]]}}, "values": {"volume_Å3_per_atom": 12.64, "density_g_per_cm3": 5.35, "formation_energy_eV_per_atom": -1.315, "band_gap_eV": 0.79, "least_direct_gap_eV": 0.79, "magnetic_order": "none"}, "measured": ["Measured at 298 K: a = 3.249 Å and c = 5.206 Å (Schreyer et al., Journal of Applied Crystallography, 2014; COD 2300450). The relaxed volume is 6.2% larger. In the measured cell, the relaxed fractional coordinates put every atom within 0.01 Å of its measured place."], "notes_on_the_results": {"notes": ["Relaxed ZnO: space group P6_3mc, 4 atoms in the primitive cell, 12.64 Å³ per atom, 5.35 g/cm³", "Neighbours: Zn has 4 O at 2.02 Å [ZnO₄ tetrahedron]. O has 4 Zn at 2.02 Å. The shortest Zn–Zn distance is 3.28 Å.", "Formation energy: −1.315 eV per atom, from hcp Zn (space group P6_3/mmc) and O₂ molecules.", "Magnetism: no moments survive from a start with parallel spins.", "Band gap (revPBE): 0.79 eV, direct, at Γ."]}, "run_times": {"this_calculation": ["revPBE single point, 3 runs (4 atoms): from 2 s (245 k-points, spin-polarised) to 3 s (1,152 k-points) on 4 vCPUs (Intel Xeon), summing to 7 s.", "revPBE relaxation (4 atoms, 486 k-points, 7 steps): 8 s on 4 vCPUs (Intel Xeon).", "revPBE single point with band energies, 2 runs (4 atoms, 600 k-points): 2 s (bands at 3 k-points) and 4 s (bands at 188 k-points) on 4 vCPUs (Intel Xeon).", "Together these used 84 vCPU-seconds."]}}